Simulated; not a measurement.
{"material": "amorphous Ta₀.₉Sc₀.₁O₂.₄ on Ga₂AsP", "family": "amorphous insulators on silicon, germanium and other cubic channels", "design": {"channel": "Ga2AsP", "host": "Ta", "guest": "Sc", "share": 0.1, "nitrogen": 0}, "what": "one periodic stack of amorphous Ta₀.₉Sc₀.₁O₂.₄ and Ga₂AsP(001), with two interfaces", "formula": "Ga48Sc4Ta32As20O98P20", "method": "A stack is periodic, with two abrupt interfaces on Ga₂AsP(001), and has no native oxide, interlayer, hydrogen or fixed charge. Both of the channel's faces end in Ga. The insulator has just enough extra anions to take the electrons of the faces' cut bonds. The channel is an unstrained, ordered cell of eight atoms, and not a random alloy. The insulator was melted and quenched between the faces by the learned potential PET-MAD, with every mass set to 25 u, under restraints that keep the channel whole, its back bonds free of anions, the anions apart and the film unpolarised. Then r²SCAN relaxed it for up to about eight steps at one k-point, with the channel's inner planes held, and lined up the two sides by the potentials at their atoms. The insulator's edges are medians over 6 cells of the glass alone, which PET-MAD quenched and r²SCAN relaxed. They are from PBE0 with 1/ε∞ of exact exchange, in one snapshot of PET-MAD's zero-point and 300 K vibrations. The channel's edges are HSE06's at r²SCAN's lattice, with the valence edge raised as spin–orbit coupling raises r²SCAN's. The code is our DFT code, but for the channel's lattice and spin–orbit shift and the glass's ε∞, which are VASP's.", "check_against_measurements": {"summary": "This method failed its check, against internal photoemission from one group on 12 channels and photoemission from seven groups on silicon. Between channels, a change in the insulator's conduction edge over the channel's valence edge was 0.68 eV off (root mean square), where 0.5 was allowed and predicting no change gives 0.70. A change of insulator was 0.69 eV off for electrons, against 0.64, and 0.87 for holes, against 0.92. Without silica, both were about twice as far off as predicting no change. Against internal photoemission, the conduction edges of insulators other than silica lay 0.5 eV too low on silicon, on average, and 0.5 eV too high on germanium. Barriers for holes were 0.7 eV too high on average, and Al₂O₃'s and HfO₂'s on silicon 0.9 to 2.3 eV too high. Nine of the alloy channels weren't compared, SiGe among them. The channel's gap, which the barrier for electrons subtracts, is unchecked, as are the density, the permittivity and the bonds.", "properties": {}}, "caveats": ["The potential feels no long-range field, and it sets where the ions near the interface end up, and so the interface's dipole. Melting eight pairs again in r²SCAN moved their mean barriers by up to 0.7 eV, and the standard errors leave that out.", "A stack has a gap if r²SCAN gives it over 0.3 eV at its one k-point. The others are averaged in, and the mean is unsound if they are the majority.", "By our own rule, a cell is partly crystallised if its cations' strongest Bragg peak is over half a perfect crystal's. Glassy ones have 0.15 to 0.4 of it, and some lie between.", "The hybrid's gaps of these glasses can miss those of real films by about 2 eV either way. Silica's is 9.9 eV against a measured 8.9 (Afanas'ev and Stesmans, 2000)."], "this_stack": {"electron_barrier_ev": 0.573, "hole_barrier_ev": 3.189, "r2scan_gap_at_one_k_point_ev": 1.873}, "mean_of_all_stacks": {"electron_barrier_ev": 0.816, "hole_barrier_ev": 2.943, "percent_with_a_gap": 100.0}, "partly_crystallised": false, "strongest_bragg_peak_of_the_cations": 0.225, "mean_atom_of_the_channel_faces": {"bonds_to_insulator_anions": 2.125, "bonds_to_insulator_cations": 0.062, "bonds_along_the_face": 0.0, "share_with_under_four_bonds": 0.062}, "largest_force_left_ev_angstrom": 0.219, "quench_ps": 13.8, "structure_from_learned_potential": {"lattice_angstrom": [[11.115, 0.0, 0.0], [0.0, 11.115, 0.0], [0.0, 0.0, 31.612]], "sites_fractional": [["Ga", 0.0185, 0.0089, 0.4365], ["Ga", 0.2212, 0.221, 0.4412], ["Ga", 0.0025, 0.4775, 0.4394], ["Ga", 0.2734, 0.7743, 0.4312], ["Ga", 0.5115, 0.9662, 0.4441], ["Ga", 0.7609, 0.3058, 0.4556], ["Ga", 0.5629, 0.5223, 0.4543], ["Ga", 0.7313, 0.7405, 0.42], ["P", 0.1237, 0.3624, 0.395], ["As", 0.3858, 0.1189, 0.4025], ["P", 0.1339, 0.8841, 0.3908], ["As", 0.3856, 0.613, 0.4005], ["P", 0.6332, 0.3854, 0.4002], ["As", 0.8704, 0.1368, 0.4017], ["P", 0.6204, 0.8819, 0.3869], ["As", 0.8858, 0.6183, 0.3923], ["Ga", 0.9981, 0.2429, 0.3523], ["Ga", 0.2576, 0.009, 0.351], ["Ga", 0.01, 0.7546, 0.3501], ["Ga", 0.2483, 0.5005, 0.3542], ["Ga", 0.5055, 0.2524, 0.3558], ["Ga", 0.7558, 0.0129, 0.3518], ["Ga", 0.4943, 0.7403, 0.3506], ["Ga", 0.7451, 0.4997, 0.3506], ["P", 0.125, 0.125, 0.3077], ["As", 0.375, 0.375, 0.3077], ["P", 0.125, 0.625, 0.3077], ["As", 0.375, 0.875, 0.3077], ["P", 0.625, 0.125, 0.3077], ["As", 0.875, 0.375, 0.3077], ["P", 0.625, 0.625, 0.3077], ["As", 0.875, 0.875, 0.3077], ["Ga", 0.0044, 0.0, 0.2637], ["Ga", 0.2456, 0.25, 0.2637], ["Ga", 0.0044, 0.5, 0.2637], ["Ga", 0.2456, 0.75, 0.2637], ["Ga", 0.5044, 0.0, 0.2637], ["Ga", 0.7456, 0.25, 0.2637], ["Ga", 0.5044, 0.5, 0.2637], ["Ga", 0.7456, 0.75, 0.2637], ["P", 0.125, 0.375, 0.2198], ["As", 0.375, 0.125, 0.2198], ["P", 0.125, 0.875, 0.2198], ["As", 0.375, 0.625, 0.2198], ["P", 0.625, 0.375, 0.2198], ["As", 0.875, 0.125, 0.2198], ["P", 0.625, 0.875, 0.2198], ["As", 0.875, 0.625, 0.2198], ["Ga", 0.0044, 0.25, 0.1758], ["Ga", 0.2456, 0.0, 0.1758], ["Ga", 0.0044, 0.75, 0.1758], ["Ga", 0.2456, 0.5, 0.1758], ["Ga", 0.5044, 0.25, 0.1758], ["Ga", 0.7456, 0.0, 0.1758], ["Ga", 0.5044, 0.75, 0.1758], ["Ga", 0.7456, 0.5, 0.1758], ["P", 0.125, 0.125, 0.1319], ["As", 0.375, 0.375, 0.1319], ["P", 0.125, 0.625, 0.1319], ["As", 0.375, 0.875, 0.1319], ["P", 0.625, 0.125, 0.1319], ["As", 0.875, 0.375, 0.1319], ["P", 0.625, 0.625, 0.1319], ["As", 0.875, 0.875, 0.1319], ["Ga", 0.0091, 0.0002, 0.0875], ["Ga", 0.2394, 0.2532, 0.085], ["Ga", 0.0109, 0.4969, 0.0873], ["Ga", 0.2436, 0.7515, 0.085], ["Ga", 0.5041, 0.0011, 0.09], ["Ga", 0.7429, 0.2514, 0.0891], ["Ga", 0.5061, 0.5016, 0.0875], ["Ga", 0.7418, 0.7485, 0.0888], ["P", 0.1161, 0.3773, 0.0361], ["As", 0.3758, 0.1207, 0.0457], ["P", 0.1176, 0.8758, 0.0405], ["As", 0.3855, 0.629, 0.0422], ["P", 0.6223, 0.3704, 0.0439], ["As", 0.8841, 0.1413, 0.0475], ["P", 0.618, 0.8751, 0.0457], ["As", 0.872, 0.6175, 0.0479], ["Ga", 0.957, 0.2709, 0.9889], ["Ga", 0.2606, 0.9938, 0.9975], ["Ga", 0.944, 0.7721, 0.0016], ["Ga", 0.2615, 0.4998, 0.999], ["Ga", 0.4826, 0.2649, 0.0025], ["Ga", 0.7517, 0.0058, 0.0136], ["Ga", 0.4836, 0.7808, 0.9959], ["Ga", 0.7597, 0.4797, 0.0027], ["Ta", 0.8436, 0.8592, 0.7608], ["Ta", 0.0354, 0.1912, 0.8817], ["Sc", 0.9516, 0.9724, 0.9331], ["O", 0.1089, 0.526, 0.5937], ["O", 0.6806, 0.623, 0.5458], ["O", 0.7699, 0.5256, 0.6435], ["O", 0.4683, 0.6941, 0.7103], ["O", 0.3582, 0.4231, 0.9002], ["O", 0.8247, 0.004, 0.7245], ["O", 0.6721, 0.1079, 0.9776], ["O", 0.7665, 0.0036, 0.911], ["O", 0.016, 0.5392, 0.6913], ["O", 0.5477, 0.3662, 0.6617], ["Ta", 0.3166, 0.2568, 0.9282], ["Ta", 0.1791, 0.3451, 0.5905], ["Sc", 0.0778, 0.1205, 0.5379], ["Ta", 0.6302, 0.4132, 0.7862], ["O", 0.1372, 0.1394, 0.6037], ["O", 0.6349, 0.683, 0.4638], ["O", 0.261, 0.1166, 0.9561], ["O", 0.8543, 0.3851, 0.9672], ["O", 0.5435, 0.002, 0.8885], ["Ta", 0.0734, 0.0617, 0.7396], ["O", 0.5614, 0.7829, 0.9432], ["Ta", 0.3942, 0.0132, 0.7375], ["O", 0.3721, 0.188, 0.8742], ["O", 0.9799, 0.6729, 0.6277], ["O", 0.3228, 0.9292, 0.6841], ["Ta", 0.1396, 0.6989, 0.6], ["O", 0.516, 0.8225, 0.82], ["O", 0.5145, 0.2859, 0.5414], ["O", 0.8932, 0.4063, 0.4761], ["O", 0.9598, 0.8793, 0.4693], ["O", 0.7209, 0.1717, 0.4866], ["Ta", 0.7111, 0.6781, 0.9327], ["Ta", 0.7149, 0.3986, 0.6774], ["O", 0.2938, 0.4564, 0.5632], ["O", 0.1133, 0.1165, 0.4695], ["O", 0.4186, 0.0291, 0.5184], ["O", 0.6587, 0.6014, 0.9826], ["O", 0.9397, 0.0497, 0.8674], ["Ta", 0.3076, 0.7527, 0.6979], ["O", 0.232, 0.348, 0.7113], ["O", 0.096, 0.4657, 0.7602], ["O", 0.708, 0.2504, 0.8941], ["O", 0.6581, 0.2421, 0.7763], ["Ta", 0.6334, 0.7749, 0.5207], ["O", 0.142, 0.875, 0.6196], ["O", 0.6955, 0.8004, 0.8803], ["O", 0.4839, 0.6495, 0.8783], ["O", 0.7038, 0.5401, 0.9021], ["Ta", 0.81, 0.927, 0.8569], ["O", 0.494, 0.2163, 0.945], ["O", 0.8996, 0.0745, 0.5383], ["O", 0.3742, 0.0505, 0.6096], ["O", 0.3073, 0.5381, 0.8151], ["O", 0.1607, 0.2891, 0.9071], ["O", 0.8674, 0.7043, 0.952], ["O", 0.874, 0.9191, 0.9865], ["O", 0.3814, 0.8482, 0.7554], ["O", 0.0682, 0.3623, 0.6388], ["O", 0.9846, 0.1586, 0.9416], ["Ta", 0.6979, 0.1134, 0.7386], ["O", 0.0641, 0.6732, 0.7974], ["O", 0.389, 0.8651, 0.4624], ["O", 0.8722, 0.6488, 0.4979], ["O", 0.88, 0.3551, 0.6751], ["O", 0.1159, 0.0525, 0.6832], ["O", 0.9385, 0.8356, 0.8863], ["Ta", 0.0236, 0.7386, 0.4937], ["Ta", 0.4468, 0.1319, 0.562], ["O", 0.3461, 0.8409, 0.8934], ["O", 0.3009, 0.3222, 0.4764], ["O", 0.7569, 0.4412, 0.819], ["Ta", 0.5314, 0.7377, 0.7659], ["O", 0.6936, 0.4612, 0.7307], ["O", 0.3022, 0.2296, 0.556], ["O", 0.5659, 0.0121, 0.7297], ["O", 0.4295, 0.0752, 0.7938], ["O", 0.9298, 0.5608, 0.8697], ["Ta", 0.3858, 0.383, 0.5218], ["O", 0.0785, 0.2978, 0.5471], ["O", 0.3456, 0.359, 0.9799], ["O", 0.7478, 0.8703, 0.5462], ["O", 0.6362, 0.9365, 0.4839], ["O", 0.197, 0.7891, 0.4851], ["O", 0.8762, 0.4655, 0.5732], ["Ta", 0.3145, 0.8686, 0.5234], ["O", 0.2619, 0.6837, 0.6472], ["O", 0.4518, 0.5194, 0.496], ["Ta", 0.0673, 0.6424, 0.7378], ["O", 0.1438, 0.7061, 0.8823], ["O", 0.6236, 0.0899, 0.5663], ["Ta", 0.3949, 0.3173, 0.6849], ["Ta", 0.2703, 0.4505, 0.7624], ["O", 0.6784, 0.4318, 0.4919], ["Ta", 0.2282, 0.7706, 0.9301], ["O", 0.7572, 0.988, 0.8041], ["Sc", 0.0459, 0.3569, 0.7056], ["Ta", 0.7385, 0.0459, 0.5257], ["Ta", 0.423, 0.5073, 0.8567], ["Ta", 0.9969, 0.6968, 0.8519], ["O", 0.7028, 0.2127, 0.6938], ["O", 0.3391, 0.8553, 0.9767], ["O", 0.4306, 0.4107, 0.7388], ["O", 0.9487, 0.3084, 0.8588], ["O", 0.1107, 0.8816, 0.9449], ["Ta", 0.9488, 0.5054, 0.6311], ["O", 0.2564, 0.6075, 0.7335], ["O", 0.0838, 0.6022, 0.464], ["O", 0.1517, 0.1166, 0.8429], ["O", 0.3996, 0.1573, 0.7009], ["O", 0.276, 0.3067, 0.7992], ["O", 0.3124, 0.3169, 0.6346], ["O", 0.6815, 0.7935, 0.751], ["Sc", 0.8086, 0.4104, 0.8795], ["Ta", 0.2135, 0.0167, 0.6328], ["O", 0.2311, 0.072, 0.7616], ["O", 0.2284, 0.624, 0.9598], ["O", 0.9996, 0.9407, 0.7714], ["Ta", 0.3038, 0.1594, 0.822], ["O", 0.4854, 0.8098, 0.5414], ["O", 0.2706, 0.7455, 0.5629], ["Ta", 0.634, 0.1241, 0.9202], ["O", 0.5532, 0.5855, 0.7887], ["O", 0.006, 0.2094, 0.7441], ["O", 0.2005, 0.9757, 0.5415], ["O", 0.8613, 0.7872, 0.8171], ["O", 0.1436, 0.7856, 0.7171], ["O", 0.9152, 0.7297, 0.7332], ["Ta", 0.7994, 0.5157, 0.5238], ["O", 0.041, 0.7483, 0.5511], ["O", 0.5174, 0.3856, 0.8318], ["Ta", 0.5125, 0.8323, 0.8794]]}, "structure_after_r2scan": {"lattice_angstrom": [[11.115, 0.0, 0.0], [0.0, 11.115, 0.0], [0.0, 0.0, 31.612]], "sites_fractional": [["Ga", 0.0176, 0.0084, 0.4365], ["Ga", 0.2175, 0.2201, 0.4401], ["Ga", 0.9973, 0.4778, 0.4377], ["Ga", 0.273, 0.7755, 0.4308], ["Ga", 0.5111, 0.9683, 0.4422], ["Ga", 0.7559, 0.307, 0.4559], ["Ga", 0.5545, 0.5218, 0.4539], ["Ga", 0.7307, 0.74, 0.4208], ["P", 0.1226, 0.3628, 0.3946], ["As", 0.3844, 0.1201, 0.402], ["P", 0.1331, 0.8843, 0.3908], ["As", 0.3848, 0.6141, 0.4005], ["P", 0.6303, 0.3845, 0.3999], ["As", 0.8684, 0.1363, 0.4023], ["P", 0.6213, 0.8809, 0.3865], ["As", 0.8822, 0.618, 0.3917], ["Ga", 0.9972, 0.2419, 0.3522], ["Ga", 0.2569, 0.0088, 0.3506], ["Ga", 0.0094, 0.7541, 0.3501], ["Ga", 0.2476, 0.5004, 0.3539], ["Ga", 0.5055, 0.2522, 0.355], ["Ga", 0.7556, 0.0128, 0.3515], ["Ga", 0.4949, 0.7402, 0.3503], ["Ga", 0.7425, 0.4979, 0.3503], ["P", 0.125, 0.125, 0.3077], ["As", 0.375, 0.375, 0.3077], ["P", 0.125, 0.625, 0.3077], ["As", 0.375, 0.875, 0.3077], ["P", 0.625, 0.125, 0.3077], ["As", 0.875, 0.375, 0.3077], ["P", 0.625, 0.625, 0.3077], ["As", 0.875, 0.875, 0.3077], ["Ga", 0.0044, 0.0, 0.2637], ["Ga", 0.2456, 0.25, 0.2637], ["Ga", 0.0044, 0.5, 0.2637], ["Ga", 0.2456, 0.75, 0.2637], ["Ga", 0.5044, 0.0, 0.2637], ["Ga", 0.7456, 0.25, 0.2637], ["Ga", 0.5044, 0.5, 0.2637], ["Ga", 0.7456, 0.75, 0.2637], ["P", 0.125, 0.375, 0.2198], ["As", 0.375, 0.125, 0.2198], ["P", 0.125, 0.875, 0.2198], ["As", 0.375, 0.625, 0.2198], ["P", 0.625, 0.375, 0.2198], ["As", 0.875, 0.125, 0.2198], ["P", 0.625, 0.875, 0.2198], ["As", 0.875, 0.625, 0.2198], ["Ga", 0.0044, 0.25, 0.1758], ["Ga", 0.2456, 0.0, 0.1758], ["Ga", 0.0044, 0.75, 0.1758], ["Ga", 0.2456, 0.5, 0.1758], ["Ga", 0.5044, 0.25, 0.1758], ["Ga", 0.7456, 0.0, 0.1758], ["Ga", 0.5044, 0.75, 0.1758], ["Ga", 0.7456, 0.5, 0.1758], ["P", 0.125, 0.125, 0.1319], ["As", 0.375, 0.375, 0.1319], ["P", 0.125, 0.625, 0.1319], ["As", 0.375, 0.875, 0.1319], ["P", 0.625, 0.125, 0.1319], ["As", 0.875, 0.375, 0.1319], ["P", 0.625, 0.625, 0.1319], ["As", 0.875, 0.875, 0.1319], ["Ga", 0.0088, 0.0003, 0.0886], ["Ga", 0.2396, 0.2504, 0.0855], ["Ga", 0.0099, 0.4965, 0.0871], ["Ga", 0.2419, 0.7516, 0.0862], ["Ga", 0.5056, 0.9991, 0.0902], ["Ga", 0.7429, 0.2502, 0.0895], ["Ga", 0.507, 0.5001, 0.0879], ["Ga", 0.7445, 0.7452, 0.0878], ["P", 0.1119, 0.3684, 0.0371], ["As", 0.3768, 0.1179, 0.046], ["P", 0.1151, 0.8748, 0.0428], ["As", 0.3787, 0.6223, 0.0434], ["P", 0.6209, 0.3669, 0.0445], ["As", 0.8805, 0.135, 0.0478], ["P", 0.6131, 0.8679, 0.0455], ["As", 0.8752, 0.6167, 0.0449], ["Ga", 0.9512, 0.2623, 0.9895], ["Ga", 0.2586, 0.9875, 0.0009], ["Ga", 0.9506, 0.7661, 0.996], ["Ga", 0.2594, 0.4849, 0.0014], ["Ga", 0.4839, 0.2586, 0.0022], ["Ga", 0.7469, 0.9988, 0.0143], ["Ga", 0.4732, 0.7711, 0.9974], ["Ga", 0.7588, 0.474, 0.0028], ["Ta", 0.8306, 0.8622, 0.7638], ["Ta", 0.0274, 0.1799, 0.8824], ["Sc", 0.9428, 0.9641, 0.9346], ["O", 0.1169, 0.5276, 0.6012], ["O", 0.6768, 0.6252, 0.5448], ["O", 0.7847, 0.4679, 0.6449], ["O", 0.4519, 0.6819, 0.7153], ["O", 0.3545, 0.4086, 0.8989], ["O", 0.8185, 0.0034, 0.7249], ["O", 0.6685, 0.1048, 0.9787], ["O", 0.7583, 0.9889, 0.9142], ["O", 0.9873, 0.5302, 0.6928], ["O", 0.5286, 0.3648, 0.6688], ["Ta", 0.3095, 0.2439, 0.929], ["Ta", 0.1674, 0.3429, 0.5922], ["Sc", 0.0722, 0.1193, 0.5367], ["Ta", 0.6142, 0.411, 0.7826], ["O", 0.1315, 0.1411, 0.6052], ["O", 0.6277, 0.6845, 0.463], ["O", 0.2555, 0.102, 0.9562], ["O", 0.8505, 0.3764, 0.9674], ["O", 0.534, 0.9894, 0.8914], ["Ta", 0.0716, 0.0523, 0.743], ["O", 0.5482, 0.7719, 0.9443], ["Ta", 0.3978, 0.0129, 0.7384], ["O", 0.3633, 0.1753, 0.8746], ["O", 0.9843, 0.6833, 0.6296], ["O", 0.3132, 0.9264, 0.6865], ["Ta", 0.1452, 0.7067, 0.6013], ["O", 0.4998, 0.813, 0.8227], ["O", 0.5069, 0.2864, 0.5438], ["O", 0.8893, 0.4087, 0.4756], ["O", 0.9662, 0.8806, 0.471], ["O", 0.7129, 0.1747, 0.4876], ["Ta", 0.6941, 0.6603, 0.9321], ["Ta", 0.7008, 0.3742, 0.6826], ["O", 0.2767, 0.4527, 0.5617], ["O", 0.1085, 0.1196, 0.4693], ["O", 0.4137, 0.0308, 0.5209], ["O", 0.6444, 0.5835, 0.9819], ["O", 0.9303, 0.0386, 0.8698], ["Ta", 0.2963, 0.752, 0.7023], ["O", 0.2083, 0.3449, 0.714], ["O", 0.0709, 0.4619, 0.7617], ["O", 0.7021, 0.2361, 0.8931], ["O", 0.6349, 0.247, 0.7593], ["Ta", 0.6306, 0.7761, 0.5196], ["O", 0.139, 0.8805, 0.6194], ["O", 0.6823, 0.7875, 0.881], ["O", 0.4753, 0.6381, 0.8804], ["O", 0.6908, 0.5226, 0.9], ["Ta", 0.7994, 0.9096, 0.8602], ["O", 0.4891, 0.2072, 0.9448], ["O", 0.8942, 0.0758, 0.5378], ["O", 0.3672, 0.0534, 0.6125], ["O", 0.2958, 0.5304, 0.8171], ["O", 0.1538, 0.2777, 0.9085], ["O", 0.8475, 0.6926, 0.9506], ["O", 0.8691, 0.9119, 0.9875], ["O", 0.3781, 0.8481, 0.7567], ["O", 0.0339, 0.3592, 0.6394], ["O", 0.9798, 0.1474, 0.9427], ["Ta", 0.6965, 0.1243, 0.7232], ["O", 0.0547, 0.6678, 0.7976], ["O", 0.3848, 0.8723, 0.4617], ["O", 0.8647, 0.6573, 0.4947], ["O", 0.8341, 0.2927, 0.7087], ["O", 0.1072, 0.0557, 0.6853], ["O", 0.9322, 0.8238, 0.8874], ["Ta", 0.0252, 0.7358, 0.4934], ["Ta", 0.4426, 0.1326, 0.5648], ["O", 0.3304, 0.8291, 0.8957], ["O", 0.2979, 0.3147, 0.4773], ["O", 0.7462, 0.4191, 0.8144], ["Ta", 0.5221, 0.732, 0.7687], ["O", 0.6697, 0.477, 0.7283], ["O", 0.2951, 0.2287, 0.5588], ["O", 0.5651, 0.0143, 0.7256], ["O", 0.4299, 0.0815, 0.7928], ["O", 0.917, 0.5492, 0.8681], ["Ta", 0.3773, 0.3803, 0.5226], ["O", 0.0686, 0.2976, 0.5485], ["O", 0.3416, 0.3473, 0.9799], ["O", 0.7435, 0.8726, 0.546], ["O", 0.634, 0.9394, 0.4833], ["O", 0.2001, 0.7821, 0.4857], ["O", 0.8838, 0.4897, 0.571], ["Ta", 0.313, 0.8721, 0.5224], ["O", 0.2617, 0.6896, 0.6495], ["O", 0.4464, 0.5148, 0.4969], ["Ta", 0.0473, 0.6389, 0.7385], ["O", 0.1348, 0.6916, 0.8838], ["O", 0.6189, 0.0903, 0.5678], ["Ta", 0.3736, 0.3183, 0.6886], ["Ta", 0.2457, 0.446, 0.7653], ["O", 0.6747, 0.4361, 0.4911], ["Ta", 0.216, 0.7513, 0.9335], ["O", 0.7497, 0.9722, 0.8078], ["Sc", 0.0166, 0.3477, 0.7105], ["Ta", 0.7318, 0.0475, 0.5262], ["Ta", 0.418, 0.4963, 0.8563], ["Ta", 0.9888, 0.6851, 0.8529], ["O", 0.6714, 0.1866, 0.6715], ["O", 0.3239, 0.8422, 0.9783], ["O", 0.407, 0.4106, 0.742], ["O", 0.9424, 0.2981, 0.8594], ["O", 0.0783, 0.8343, 0.9521], ["Ta", 0.9529, 0.5167, 0.6289], ["O", 0.2352, 0.601, 0.7348], ["O", 0.0801, 0.5996, 0.4637], ["O", 0.1445, 0.104, 0.8443], ["O", 0.3803, 0.1563, 0.7024], ["O", 0.2571, 0.2997, 0.8014], ["O", 0.2939, 0.3218, 0.6373], ["O", 0.6686, 0.7916, 0.7527], ["Sc", 0.7962, 0.3968, 0.8763], ["Ta", 0.2076, 0.0213, 0.6361], ["O", 0.2292, 0.0561, 0.7649], ["O", 0.2285, 0.6039, 0.9596], ["O", 0.9891, 0.9347, 0.7738], ["Ta", 0.2944, 0.1516, 0.822], ["O", 0.4821, 0.8097, 0.5399], ["O", 0.2725, 0.7526, 0.5647], ["Ta", 0.6282, 0.1133, 0.9213], ["O", 0.5436, 0.5798, 0.7931], ["O", 0.0166, 0.2006, 0.7528], ["O", 0.1932, 0.9751, 0.539], ["O", 0.8544, 0.7762, 0.8181], ["O", 0.1298, 0.7824, 0.7191], ["O", 0.9, 0.7287, 0.7352], ["Ta", 0.7979, 0.5228, 0.5214], ["O", 0.0439, 0.7318, 0.5512], ["O", 0.5068, 0.3731, 0.829], ["Ta", 0.4961, 0.8219, 0.8825]]}, "definitions": "The barrier for holes is the channel's valence edge less the insulator's, and that for electrons is the insulator's conduction edge less the channel's. By our own rule, the glass's valence edge passes over one filled level for every 20 anions, which in oxides usually puts it 0.2 to 0.7 eV under the highest, and with nitrogen can put it further. Its conduction edge passes over up to as many empty levels that are spread over fewer than ten atoms.", "run_times": ["r²SCAN and HSE06 on the channel's crystal in our DFT code (8 atoms): 49 s on 16 vCPUs (AMD EPYC).", "melt, quench and vibrations of the glass with PET-MAD, 6 runs (102 atoms): 1,667 to 2,326 s each on 4 vCPUs (AMD EPYC).", "r²SCAN relaxation of the glass in our DFT code, 6 runs (102 atoms): 134 to 610 s each on 16 vCPUs (AMD EPYC, Intel Xeon).", "levels of the glass in our DFT code, once with HSE06 and twice with dielectric-dependent PBE0, 6 runs (102 atoms): 219 to 523 s each on 16 vCPUs (AMD EPYC, Intel Xeon).", "melt and quench of the insulator on the channel with PET-MAD, 10 runs (222 atoms): 832 to 2,370 s each on 16 vCPUs (AMD EPYC).", "r²SCAN relaxation of the stack in our DFT code, 10 runs (222 atoms): 191 to 592 s each on 16 vCPUs (AMD EPYC, Intel Xeon)."]}